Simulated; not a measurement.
{"formula": "LiYPt2Ge2", "space_group": "P-3m1", "property": "electric field gradients and quadrupole couplings", "method": {"name": "r²SCAN", "program": "dft", "known_error": "These runs use's own PAW data, which differ from the ground state's."}, "notes": ["The gradients are for atoms at rest. Vzz is the tensor's principal value of largest size. A coupling is the size of eQVzz/h, for the isotope's tabulated quadrupole moment Q (Stone, IAEA, INDC(NDS)-0833, 2021).", "Spin–orbit coupling is left out, which can move the gradients at and beside Pt. In our tests it moved some heavy elements' by next to nothing, and Bi's in Bi₂Se₃ by over half.", "We haven't compared a gradient at Pt with measurement, so the known error doesn't cover it."], "caution": "Some of these results are doubtful; see the notes after them.", "values": {"sites": {"Li": {"Vzz_1e21_V_per_m2": 0.03}, "Y": {"Vzz_1e21_V_per_m2": -2.4, "asymmetry": 0.0}, "Pt": {"Vzz_1e21_V_per_m2": 18.9, "asymmetry": 0.0, "Vzz_axis": "along c (towards a neighbouring Ge)"}, "Ge": {"Vzz_1e21_V_per_m2": 11.0, "asymmetry": 0.0, "isotope": "73Ge", "quadrupole_coupling_size_MHz": 52.1, "highest_NQR_line_MHz": 8.68}}}, "structure": {"cell": {"a": 4.285, "c": 6.623}, "sites": [["Li", "1a", 0, 0, 0], ["Y", "1b", 0, 0, 0.5], ["Pt", "2d", "1/3", "2/3", 0.2085], ["Ge", "2d", "1/3", "2/3", 0.8038]], "relaxed_in": "r²SCAN", "starting_structure": "a calculated one from the Alexandria database"}, "ground_state": {"method": "r²SCAN", "program": "dft", "energy_above_hull_meV_per_atom": 8, "magnetic_order": "none"}, "notes_on_the_results": {"notes": ["By Löwdin's projections in the DFT code, Pt's d orbitals hold 9.03 electrons, and dxy + dx²−y² − (dxz + dyz)/2 − dz² is −0.03, with z along the axis of Vzz. These counts move charge from anions to cations, so they compare only between sites with like neighbours, and to about 0.03 electron. A positive imbalance makes Vzz more positive, but uneven p orbitals, which aren't counted, often outweigh it.", "The gradient at Pt is what is left of large parts that cancel.", "At Li, Y and Ge, a coarser mesh of k-points may change the gradient by up to a quarter, or by 0.04 × 10²¹ V/m² where it is small.", "At Li the asymmetry comes out as 0.00, and 7Li's coupling and highest NQR line as 0.031 and 0.015 MHz. Only Vzz is given as a value, and it shows only that the gradient is near zero, since in a metal so small a one may be mostly the k-mesh's noise."]}, "run_times": {"this_property": ["r²SCAN single point with electric field gradients (6 atoms, 4,500 k-points): 79 s on 4 vCPUs (Intel Xeon).", "r²SCAN single point with electric field gradients on a coarser k-mesh as a check (6 atoms, 2,250 k-points): 34 s on 4 vCPUs (Intel Xeon).", "r²SCAN single point (6 atoms, 972 k-points): 28 s on 4 vCPUs (Intel Xeon).", "Together these used 9.4 vCPU-minutes."]}}